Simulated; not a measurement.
{"formula": "Cu2MgSiSe3S", "space_group": "Cm", "property": "point defect", "of": {"defect": "Al on Mg's site"}, "method": {"name": "HSE06 supercell at one k-point, with the atoms held where r²SCAN left them after a search in PBEsol, and corrected for its size", "program": "VASP 6.6.1, with our DFT code for the band gap and the permittivities, and pydefect 0.10.1 for the correction", "known_error": "Twenty donors' levels were 0.13 eV from measured ones on average, but the eight deeper than 0.1 eV were 0.3 off and the worst 1.2."}, "notes": ["Charges from +1 to −3 were calculated, in a supercell of 48 atoms whose images lie 10.3 Å apart. There, at one mean-value k-point, away from Γ, VASP relaxed 19 defect structures with PBEsol, and then, with r²SCAN, the best at each charge that the defect held. A relaxation stops, often at its first step in the second functional, once it is predicted to gain under 4 meV more in the first or 8 meV in the second, and that gain is counted. One that runs out of steps may have up to 50 meV left. The size correction (after Kumagai and Oba) uses a static permittivity of 8.8 to 9.1 by axis.", "Only the nearest neighbours are listed, so longer bonds may be left out.", "The remaining notes are on the crystal's structure and ground state.", "r²SCAN puts Cu's and Ag's filled d levels too high, so such a compound's gap is typically 0.6 to 1.1 eV too narrow, and can close."], "caution": "Some of these results are doubtful; see the notes after them.", "values": {"host_band_gap_eV": 2.22, "stable_charges": null, "transition_levels": [{"charges": "+1/0", "above_valence_band_eV": null, "below_conduction_band_eV": null}, {"charges": "0/-1", "above_valence_band_eV": null, "below_conduction_band_eV": null}]}, "structure": {"cell": {"a": 7.922, "b": 7.937, "c": 6.629, "beta": 126.18}, "sites": [["Cu", "4b", 0, 0.2359, 0], ["Mg", "2a", 0.4812, 0, 0.4739], ["Si", "2a", 0.9988, 0, 0.4828], ["Se", "2a", 0.6395, 0, 0.2252], ["Se", "4b", 0.1235, 0.2298, 0.7423], ["S", "2a", 0.0955, 0, 0.2384]], "relaxed_in": "r²SCAN", "starting_structure": "a calculated one from the Open Quantum Materials Database"}, "ground_state": {"method": "r²SCAN", "program": "our DFT code", "energy_above_hull_meV_per_atom": 20, "magnetic_order": "none"}, "notes_on_the_results": {"notes": ["VASP then ran HSE06 on five of the defect's structures and on the perfect cell, with the atoms held. Those are the states that were stable in r²SCAN or might become so, and the hybrid hasn't tested any other charge. The valence-band top is the perfect cell's highest level, moved by r²SCAN's step from its k-point to the true top, and the gap of 2.2 eV is HSE06's by our DFT code.", "As the Fermi level rises through the gap, the defect's charge seems to go from +1 to 0, then −1. (+1/0) isn't settled: at a charge of 0, the study in r²SCAN, with self-interaction taken out, traps its electron, and the hybrid binds it less than that study does, and by under 0.6 eV if at all, on a structure from that study. Whatever that state's energy, the charges +1 and −1 cross 2.13 eV above the valence-band top and 0.09 eV below the conduction-band bottom, so the donor level is at least that deep. (0/−1) isn't settled: at a charge of 0, the study in r²SCAN, with self-interaction taken out, traps its electron, and the hybrid binds it less than that study does, and by under 0.6 eV if at all, on a structure from that study. The charge of −1 may not be stable at all, since the state at a charge of 0 may lie lower.", "Counting from the valence-band top, the study from r²SCAN's energies, in the same gap, has (+1/0) at 1.91 eV; (0/−1) unsettled at 2.21 eV. That study's energy at a charge of 0 isn't plain r²SCAN's, whose self-interaction tends to spread a carrier. The trapped electron's energy is taken from its orbital, as calculated in the same structure without that carrier. Not all of that study's levels are settled.", "At a charge of +1, it has 1 S at 2.35 Å and 3 Se at 2.46 Å, where Mg had 1 S at 2.48 Å and 3 Se at 2.59 Å. At a charge of −1, it has 1 S at 2.28 Å, 1 Si at 2.42 Å and 2 Se at 2.53 Å, where Mg had 1 S at 2.48 Å and 3 Se at 2.59 Å (of which 1 Se is now 3.26 Å away), and lies 0.9 Å off the site.", "With self-interaction taken out, the study in r²SCAN traps an electron 0.30 eV from the conduction-band bottom, at a charge of 0. Methods can differ by half an eV or more on such a carrier, even on one structure.", "At a charge of −3 at least one starting structure didn't settle, or rearranged the whole cell, and is left out.", "These further numbers aren't settled. A state at a charge of 0 isn't counted, since a carrier is bound less than in r²SCAN with its self-interaction taken out. If it is counted, then by HSE06's own states, at +1, 0, −1 and −2, (+1/0) lies 0.16 eV below the conduction-band bottom, and (0/−1) lies 0.02 eV below the conduction-band bottom."]}, "run_times": {"this_property": ["Our DFT code, r²SCAN single point (8 atoms, 60 k-points): 13 s on 4 vCPUs (AMD EPYC).", "Our DFT code, HSE06 single point with band energies (8 atoms, 100 k-points, bands at 3 k-points): 94 s on 16 vCPUs (AMD EPYC).", "Our DFT code, r²SCAN single point with band energies (8 atoms, 5×5×5 k-mesh, bands at 4 k-points): 16 s on 4 vCPUs (AMD EPYC).", "Our DFT code, r²SCAN DFPT Γ-point phonons, permittivity and Born charges with their ground state (8 atoms, 128 k-points, further k-points of its own for the field's response): 67 s on 16 vCPUs (AMD EPYC).", "pydefect, finite-size charge corrections, 26 runs: 2 to 3 s each on 4 vCPUs (AMD EPYC), summing to 60 s.", "Its runs, timed or not, include those on the perfect crystal, and the semilocal search for the defect's structures."]}}